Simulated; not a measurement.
{"formula": "BaY2O4", "space_group": "Pnma", "property": "point defect", "of": {"defect": "Zr on Y's site", "site": ["Y", "4c", 0.078, 0.25, 0.8911]}, "method": {"name": "r²SCAN supercell at one k-point, searched from several starting structures in PBEsol, corrected for its size, and set against HSE06's band edges, with the energies of the states that are stable or nearly so from a larger supercell of 168 atoms", "program": "VASP 6.6.1, with our DFT code for the band edges and the permittivity, and pydefect 0.10.1 for the correction", "known_error": "Twenty donors' levels were 0.15 eV from measured ones on average, but the seven deeper than 0.1 eV were 0.4 off and the worst 1.4; formation energies were 0.5 eV off for Schottky and Frenkel pairs, nearly all in halides, and a like calculation of neutral oxygen vacancies was 0.8 eV off; those tests had no larger supercell."}, "notes": ["Only the nearest neighbours are listed, so longer bonds may be left out. An element's sites are numbered in the order in which the structure lists them. HSE06 often makes so wide a gap too narrow, by a few tenths of an eV or, in the widest, by over 2 eV, so levels may lie further from one edge or both than is given, and one just inside the true gap may be missed. The edges' error also passes into the formation energies of charged states, and of those with a shallow or localised carrier.", "The remaining notes are on the crystal's structure and ground state.", "The gap in r²SCAN is typically 20 to 30% too narrow, by our tests."], "caution": "Some of these results are doubtful; see the notes after them.", "values": {"host_band_gap_eV": 4.84, "stable_charges": [1, 0], "further_charges_may_be_stable": true, "transition_levels": [{"charges": "+1/0", "above_valence_band_eV": null, "below_conduction_band_eV": null}], "formation_energy_with_fermi_level_at_valence_band_top_eV": {"+1": -3.53, "0": null}, "formation_energy_with_fermi_level_in_mid_gap_eV": -1.11, "growth_for_these_energies": {"favours_the_defect": "most", "chemical_potentials_from_elements_at_0_K_eV": {"Zr": -0.76, "Y": -1.07}, "in_equilibrium_with": ["elemental Ba", "solid Y₂O₃ from the Materials Project", "solid BaZrO₃ from the Materials Project"]}, "unpaired_electrons": {"+1": 0, "0": 1}}, "structure": {"cell": {"a": 10.412, "b": 3.455, "c": 12.127}, "sites": [["Ba", "4c", 0.2468, 0.25, 0.1491], ["Y", "4c", 0.0735, 0.25, 0.3889], ["Y", "4c", 0.078, 0.25, 0.8911], ["O", "4c", 0.0709, 0.25, 0.5742], ["O", "4c", 0.2906, 0.25, 0.8405], ["O", "4c", 0.384, 0.25, 0.5183], ["O", "4c", 0.4813, 0.25, 0.283]], "relaxed_in": "r²SCAN", "starting_structure": "a calculated one from the Materials Project"}, "ground_state": {"method": "r²SCAN", "program": "our DFT code", "energy_above_hull_meV_per_atom": 0, "magnetic_order": "none"}, "notes_on_the_results": {"notes": ["Charges from +1 to −1 were calculated, in a supercell of 84 atoms whose images lie 10.4 Å apart. There, at one mean-value k-point, away from Γ, VASP relaxed 31 defect structures with PBEsol, and then, with r²SCAN, the best at each charge that the defect held. A relaxation stops, often at its first step in the second functional, once it is predicted to gain under 4 meV more in the first or 8 meV in the second, and that gain is counted. One that runs out of steps may have up to 50 meV left. The size correction (after Kumagai and Oba) uses a static permittivity of 17.5 to 18.7 by axis. Each of two sites of Y had its own search through the charges. The numbers here are for the site Y2, on which the defect costs least in r²SCAN, to within 0.05 eV, at a charge of 0.", "Aligned by the mean electrostatic potential, HSE06's valence-band top lies 0.76 eV below r²SCAN's, and its conduction-band bottom 0.27 eV above r²SCAN's, whose gap is 3.81 eV with the supercell's settings. Unless it is said below, a deep level stays put while those edges move, so its depth changes by that edge's shift.", "With r²SCAN, VASP also relaxed the states that are stable or nearly so in a larger supercell, of 168 atoms whose images lie 14.7 Å apart, and corrected them likewise. That changed their energies by −0.01 eV at +1 and +0.01 eV at 0 with the electron trapped. The results include those changes, while the structures and any other state's energy are the first cell's. Counting from the valence-band top, the first cell alone gave (+1/0) at 4.69 eV. Not all of that is settled.", "It isn't known whether the defect can turn negative.", "At a charge of +1, it has 6 O at 2.11 to 2.20 Å, where Y had 6 O at 2.25 to 2.35 Å. At a charge of 0 the defect has the localised electron. 48% of its orbital is on one Zr, with 10% on one Ba nearby. The Zr's 6 bonds to O, of 2.11 to 2.20 Å, change by between −0.01 and +0.10 Å.", "Where Zr has a partly filled d or f shell, its levels are less sure, since r²SCAN misplaces such a shell. At a charge of −1 the extra electrons spread widely from each of the search's usual starting structures that settled in PBEsol, whose conduction band lies too low. So four distorted starting structures were relaxed again at a k-point where that band lies 0.87 eV higher. None gave a settled structure with those electrons localised in the gap. A DX centre isn't ruled out.", "The levels on the other site are only for information, and are from r²SCAN's energies in the first supercell, counted from HSE06's valence-band top. On Y1 it costs 0.18 eV more in mid-gap, and has (+1/0) at 4.54 eV.", "These further numbers aren't settled. The distortion that traps the electron costs 0.73 eV, so that its light would peak at 3.99 eV.", "At a charge of 0 the electron is loosely trapped. In our tests such ones came out up to 1.1 eV deeper than in HSE06, so that charge's energy and levels aren't settled.", "These numbers aren't settled, and are only for information. With the Fermi level at the valence-band top, the formation energy came out at 1.19 eV at a charge of 0. A localised carrier's energy is from an orbital of the distorted cell without it, and moves with its band edge from r²SCAN to HSE06. Counted from the valence-band top, the runs put the level (+1/0) at 4.72 eV.", "O₂ is taken as no richer than at 1000 K and 1 bar, and all else is at 0 K. With the Fermi level less than 3.53 eV above the valence-band top its energy is below zero, so it would form until it had pushed the Fermi level back.", "The remaining notes are on the crystal's structure and ground state.", "Learned potentials relaxed some other structures of this formula and put them higher, and DFT didn't calculate them, so one may still be lower."]}, "run_times": {"this_property": ["Our DFT code, r²SCAN single point (28 atoms, 24 k-points): 22 s on 4 vCPUs (Intel Xeon 6975P-C).", "Our DFT code, HSE06 single point with band energies (28 atoms, 12 k-points, bands at 4 k-points): 2.0 min on 16 vCPUs (AMD EPYC).", "Our DFT code, r²SCAN single point with band energies (28 atoms, 48 k-points, bands at 4 k-points): 22 s on 4 vCPUs (Intel Xeon 6975P-C).", "Our DFT code, r²SCAN DFPT Γ-point phonons, permittivity and Born charges with their ground state (28 atoms, 24 k-points, further k-points of its own for the field's response): 56 s on 16 vCPUs (AMD EPYC).", "pydefect, finite-size charge corrections, 40 runs: 2 to 4 s each on 4 vCPUs, summing to 1.7 min.", "Its runs, timed or not, include those on the perfect crystal, and any on an element, but not those behind its hull of competing phases."]}}